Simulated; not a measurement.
{"formula": "HfCo4Pd", "space_group": "F-43m", "property": "electric field gradients and quadrupole couplings", "method": {"name": "r²SCAN", "program": "dft", "known_error": "In our tests on 74 crystals, none a known magnet or with a U, 83 quadrupole couplings lay typically 10% from the measured ones, but small ones can be far off, and in four salts with nearly degenerate d orbitals Fe's Mössbauer splittings were mostly 1.6 to 3 times too large."}, "notes": ["The gradients are for atoms at rest. Vzz is the tensor's principal value of largest size. A coupling is the size of eQVzz/h, for the isotope's tabulated quadrupole moment Q (Stone, IAEA, INDC(NDS)-0833, 2021).", "Spin–orbit coupling is left out, which can move the gradients at and beside Hf. In our tests it moved some heavy elements' by next to nothing, and Bi's in Bi₂Se₃ by over half.", "The gradients are those of the magnetic state, whose order, uneven filling of the orbitals or slight distortion can give a site a gradient or an asymmetry that the structure's symmetry forbids. Where it makes a site's atoms differ, the largest is given. An NQR line leaves out the hyperfine field of that order, which would split it.", "The remaining notes are on the crystal's structure and ground state.", "r²SCAN puts the magnetic metals Cr, Fe and Co too low in energy beside many of their compounds, so one that has been made can seem unstable, most of all where that element is among its competing phases.", "r²SCAN can give a metal moments that are too large, or that the real one lacks, and can choose the wrong order."], "values": {"sites": {"Hf": {"Vzz_1e21_V_per_m2": 0.0}, "Co": {"Vzz_1e21_V_per_m2": -3.8, "asymmetry": 0.0, "Vzz_axis": "along ⟨111⟩", "isotope": "59Co", "quadrupole_coupling_size_MHz": 38.6, "highest_NQR_line_MHz": 8.27}, "Pd": {"Vzz_1e21_V_per_m2": 0.0}}}, "structure": {"cell": {"a": 6.775}, "sites": [["Hf", "4a", 0, 0, 0], ["Co", "16e", 0.6252, 0.6252, 0.6252], ["Pd", "4c", 0.25, 0.25, 0.25]], "relaxed_in": "r²SCAN", "starting_structure": "a calculated one from the Alexandria database"}, "ground_state": {"method": "r²SCAN", "program": "dft", "energy_above_hull_meV_per_atom": 70, "magnetic_order": "ferromagnetic"}, "notes_on_the_results": {"notes": ["Among the atoms of Co, Vzz lies along 4 different directions.", "By Löwdin's projections, Co's d orbitals hold 7.74 electrons, and dxy + dx²−y² − (dxz + dyz)/2 − dz² is +0.04, with z along the axis of Vzz. These counts move charge from anions to cations, so they compare only between sites with like neighbours, and to about 0.03 electron. A positive imbalance makes Vzz more positive, but uneven p orbitals, which aren't counted, often outweigh it."]}, "run_times": {"this_property": ["r²SCAN single point with electric field gradients, 2 runs (6 atoms, spin-polarised): 70 s (13×13×13 k-mesh) and 2.3 min (17×17×17 k-mesh) on 4 vCPUs (AMD EPYC).", "r²SCAN single point (6 atoms, 11×11×11 k-mesh, spin-polarised): 53 s on 4 vCPUs (AMD EPYC).", "Together these used 17 vCPU-minutes."]}}